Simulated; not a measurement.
{"formula": "C16H20Fe4MoN4O20", "space_group": "I-42m", "property": "electric field gradients and quadrupole couplings", "method": {"name": "r²SCAN+rVV10", "program": "dft", "known_error": "In our tests on 74 crystals, none a known magnet or with a U, 83 quadrupole couplings lay typically 10% from the measured ones, but small ones can be far off, and in four salts with nearly degenerate d orbitals Fe's Mössbauer splittings were mostly 1.6 to 3 times too large."}, "notes": ["The gradients are for atoms at rest. Vzz is the tensor's principal value of largest size. A coupling is the size of eQVzz/h, for the isotope's tabulated quadrupole moment Q (Stone, IAEA, INDC(NDS)-0833, 2021). A site's number counts its element's sites in the structure's order.", "The gradients are those of the magnetic state, whose order, uneven filling of the orbitals or slight distortion can give a site a gradient or an asymmetry that the structure's symmetry forbids. Where it makes a site's atoms differ, the largest is given. An NQR line leaves out the hyperfine field of that order, which would split it.", "Our tests had no ²H, and no ¹⁴N in a molecule. Where water or a CH₃, NH₃ or NH₄ group turns, a measured coupling is an average, and can be far smaller.", "The remaining notes are on the crystal's structure and ground state.", "Without a U, the gap in r²SCAN+rVV10 of a compound with moments on an open d shell can be several times too narrow.", "r²SCAN+rVV10 can choose the wrong magnetic order, or give one to a crystal that really has none."], "caution": "Some of these results are doubtful; see the notes after them.", "values": {"sites": {"N": {"Vzz_1e21_V_per_m2": -8.16, "asymmetry": 0.43, "Vzz_axis": "at 68° to the line to its nearest atom, an H", "isotope": "14N", "quadrupole_coupling_size_MHz": 4.03, "highest_NQR_line_MHz": 3.46}, "H1": {"Vzz_1e21_V_per_m2": 3.36, "asymmetry": 0.12, "isotope": "2H", "quadrupole_coupling_size_MHz": 0.232, "highest_NQR_line_MHz": 0.181}, "H2": {"Vzz_1e21_V_per_m2": 2.64, "asymmetry": 0.08, "isotope": "2H", "quadrupole_coupling_size_MHz": 0.183, "highest_NQR_line_MHz": 0.14}, "H3": {"Vzz_1e21_V_per_m2": 2.63, "asymmetry": 0.09, "isotope": "2H", "quadrupole_coupling_size_MHz": 0.182, "highest_NQR_line_MHz": 0.14}, "Fe": {"Vzz_1e21_V_per_m2": 8.7, "asymmetry": 0.19}, "Mo": {"Vzz_1e21_V_per_m2": -3.72, "asymmetry": 0.45, "isotope": "95Mo", "quadrupole_coupling_size_MHz": 1.98, "highest_NQR_line_MHz": 0.572}, "C1": {"Vzz_1e21_V_per_m2": 4.14, "asymmetry": 0.46}, "C2": {"Vzz_1e21_V_per_m2": 2.64, "asymmetry": 0.47}, "O1": {"Vzz_1e21_V_per_m2": 3.29, "asymmetry": 0.1, "isotope": "17O", "quadrupole_coupling_size_MHz": 2.04, "highest_NQR_line_MHz": 0.61}, "O2": {"Vzz_1e21_V_per_m2": -11.3, "asymmetry": 0.7, "isotope": "17O", "quadrupole_coupling_size_MHz": 6.97, "highest_NQR_line_MHz": 1.94}, "O3": {"Vzz_1e21_V_per_m2": -11.0, "asymmetry": 0.86, "isotope": "17O", "quadrupole_coupling_size_MHz": 6.78, "highest_NQR_line_MHz": 1.84}}}, "structure": {"cell": {"a": 9.733, "c": 13.739}, "sites": [["N", "8i", 0.2513, 0.2513, 0.3395], ["H", "8i", 0.1761, 0.1761, 0.8267], ["H", "16j", 0.0765, 0.3584, 0.8903], ["H", "16j", 0.1211, 0.2783, 0.4631], ["Fe", "8i", 0.1945, 0.1945, 0.1866], ["Mo", "2a", 0, 0, 0], ["C", "16j", 0.0001, 0.2808, 0.6671], ["C", "16j", 0.1314, 0.3117, 0.3876], ["O", "8i", 0.1057, 0.1057, 0.074], ["O", "16j", 0.0075, 0.221, 0.2518], ["O", "16j", 0.1113, 0.3195, 0.6288]], "relaxed_in": "r²SCAN+rVV10", "starting_structure": "a measured one from the Crystallography Open Database"}, "ground_state": {"method": "r²SCAN+rVV10", "program": "dft", "energy_above_hull_meV_per_atom": 147, "magnetic_order": "antiferromagnetic"}, "notes_on_the_results": {"notes": ["By Löwdin's projections, N's p orbital along the axis of Vzz holds 1.68 electrons, and the two across it 1.22 each on average. These counts move charge from anions to cations, so they compare only between sites with like neighbours, and to about 0.03 electron. In our tests such counts followed large changes of a gradient, but not always those of about 10%.", "Where the asymmetry is near 1, Vzz's sign and axis say little.", "The remaining notes are on the crystal's structure and ground state.", "In its magnetic order, a distortion strains the crystal by up to 0.3% and shifts atoms by up to 0.09 Å, which is averaged out in the structure that is given."]}, "run_times": {"this_property": ["r²SCAN+rVV10 single point with electric field gradients (65 atoms, 72 k-points, spin-polarised): 3.1 min on 16 vCPUs (AMD EPYC).", "r²SCAN+rVV10 single point (65 atoms, 72 k-points, spin-polarised): 3.4 min on 16 vCPUs (AMD EPYC).", "Together these used 1.7 vCPU-hours."]}}